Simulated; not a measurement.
{"formula": "CaZr(PO4)2", "space_group": "Pnma", "property": "Bader charges", "method": {"name": "r²SCAN, with Bader's analysis of the density", "program": "our DFT code", "known_error": "In our tests on over 100 crystals, our DFT code's and VASP's mean charges of an element differed by 0.01 e in the median, and by about 0.3 e at most, in perchlorates, where our DFT code's match a calculation with all the electrons."}, "notes": ["Sites are numbered by element in the order of the structure's list, and are given only where an element's atoms differ by 0.05 e or more.", "A Bader charge is not an oxidation state: in a salt it's usually smaller, and in an alloy it also counts how the atoms share the space.", "Our own script averages the atoms' charges, and gives any maximum of the density on a bond between two like atoms of a non-metal or metalloid to those atoms.", "The remaining notes are on the crystal's structure and ground state.", "The gap in r²SCAN is typically 20 to 30% too narrow, by our tests."], "values": {"mean_charges_e": {"Ca": 1.67, "Zr": 2.81, "P": 3.89, "O": -1.53}, "charges_of_unlike_sites_e": {"O1": -1.52, "O2": -1.57, "O3": -1.52, "O4": -1.52, "O5": -1.53, "O6": -1.54}, "mean_basin_volumes_Å3": {"Ca": 12.5, "Zr": 9.9, "P": 2.7, "O": 15.7}}, "structure": {"cell": {"a": 6.239, "b": 6.736, "c": 14.58}, "sites": [["Ca", "4c", 0.054, 0.25, 0.1484], ["Zr", "4c", 0.1765, 0.25, 0.6089], ["P", "4c", 0.0435, 0.25, 0.3837], ["P", "4c", 0.1328, 0.25, 0.8528], ["O", "4c", 0.1724, 0.25, 0.7494], ["O", "4c", 0.1835, 0.25, 0.2979], ["O", "4c", 0.1991, 0.25, 0.4667], ["O", "4c", 0.3429, 0.25, 0.9045], ["O", "8d", 0.015, 0.5768, 0.1193], ["O", "8d", 0.1085, 0.5693, 0.6131]], "relaxed_in": "r²SCAN", "starting_structure": "a calculated one from the Materials Project"}, "ground_state": {"method": "r²SCAN", "program": "our DFT code", "energy_above_hull_meV_per_atom": 0, "magnetic_order": "none"}, "run_times": {"this_property": ["Our DFT code, r²SCAN single point with Bader charges (48 atoms, 64 k-points): 29 s on 16 vCPUs (AMD EPYC)."]}}